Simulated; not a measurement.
{"material": "P-3m1 Ca(OH)₂(0001) on P4₂/mnm IrO₂(100)", "what": "A dielectric film's permittivity, and the inverse capacitance of its ideal interface, calculated in r²SCAN+rVV10", "check_against_measurements": "The interface capacitance from this method failed its check against measurements, so it is only an ideal, abrupt interface's and shouldn't be taken for a real device's. On six measured capacitors it did worse than guessing, being about 60 m²/F too low for two of amorphous Al₂O₃, for which sapphire stood in, and from 7 too low to 9 too high for the others. The permittivities were far better than guessing, but also missed the bars that were set beforehand: the static one through a few crystals with soft modes, and the electronic one narrowly.", "cell": {"method": "Both lattices are from r²SCAN+rVV10 in VASP, and the electrode is strained to fit the film. This is the pair's smallest fit, whose faces needn't be those that would grow. The learned potential PET-MAD, with D3's dispersion, relaxed 32 placings and chose the endings and how the two lie. r²SCAN+rVV10 in our DFT code then relaxed the stack to 0.01 eV/Å, within any symmetry that it nearly had, and with the electrode's last 3 Å held where that potential left it. The DFT runs have no spin. It wasn't searched for unstable modes, and nothing tests whether the two would react.", "film": {"bulk_lattice_lengths_A": [3.573, 3.573, 4.729], "atoms": 125, "thickness_between_outer_atoms_A": 23.1, "plane_at_the_interface_before_relaxing": "5 H"}, "electrode": {"bulk_lattice_lengths_A": [4.47, 4.47, 3.159], "atoms": 72, "thickness_between_outer_atoms_A": 13.3, "plane_at_the_interface_before_relaxing": "4 O", "strain_in_the_plane": "−0.1% and −2.1%"}, "shortest_distance_across": "1.41 Å, from the electrode's O to the film's H"}, "definitions": "The permittivity is along the film's normal. For a film of thickness t, 1/C per area is t/(ε ε₀) plus this one interface's inverse capacitance, and a capacitor's other interface adds its own. t counts from where the film would begin if all its atoms had the density of its middle, and each Å by which that plane is moved into the film adds 11.29/ε m²/F. A negative value only means that the film acts thinner than t. The added oxide thickness is the same quantity in Å of SiO₂. The electrode's imperfect screening is included. A small part of that, the Fermi level's rise within its bands, was worked out from its levels outside the program. Here t counts from -0.19 Å above the electrode's highest atom. Our DFT code's own output counts t from the input's dielectric_boundary, midway between the two sides, and lacks that small part, so it prints another value.", "with_relaxed_ions": {"method": "r²SCAN+rVV10, on 5×3 k-points with 0.15 eV of Gaussian smearing. A charged sheet over the film draws in 3×10¹² electrons per cm², and the values come from a straight line through the potential's change in the film. The ions relax in its field, at 0 K, with the film free along its normal and in shear but clamped in its plane. Constant forces cancel those that the first relaxation left.", "program": "Our DFT code (PAW, 500 eV)", "known_error": "The permittivity was a median of 4% from measurements at room temperature, on 39 crystals, but four of the five measured above 30 came out 18 to 110% too high. The inverse capacitance failed its check, and in trials on about 40 stacks a thicker film, a tighter relaxation or an electrode's finer k-mesh moved it by up to 0.8 m²/F, but for one that then fell into another structure.", "warnings": ["Some of these results are doubtful; see the notes after them."], "errors_from_the_lines_bend_and_any_leak_alone": {"permittivity": 0.1, "inverse_capacitance_m2_per_F": 0.7}, "static_permittivity": 4.34, "inverse_interface_capacitance_m2_per_F": -5.3, "added_oxide_thickness_A": -1.8, "notes_on_the_results": {"warnings": ["The gate stack's results may be inaccurate because the permittivity varies by 2.2% near the middle of the film. Use a thicker film of one material."]}}, "with_frozen_ions": {"method": "r²SCAN+rVV10, on 5×3 k-points with 0.15 eV of Gaussian smearing. A charged sheet over the film draws in 3×10¹² electrons per cm², and the values come from a straight line through the potential's change in the film. The ions are frozen.", "program": "Our DFT code (PAW, 500 eV)", "known_error": "The permittivity was 5% too high on average, against 36 measured crystals. This inverse capacitance wasn't compared with measurements. A k-mesh twice as fine moved it by up to 0.3 m²/F on ten electrodes. VASP repeated it within 0.5 on five of the six stacks that had a value in both codes.", "errors_from_the_lines_bend_and_any_leak_alone": {"permittivity": 0.009, "inverse_capacitance_m2_per_F": 0.2}, "electronic_permittivity": 2.49, "inverse_interface_capacitance_m2_per_F": -2.1, "added_oxide_thickness_A": -0.7}, "bulk_crystal": {"method": "The dielectric response of the film's bulk crystal in r²SCAN+rVV10, along the film's normal, at 0 K and in a fixed cell", "program": "our DFT code", "known_error": "Against measurements, the electronic value was 5% too high on average (41 crystals). The static one was a median of 5% off (43), but up to 60% too high where a mode is soft, and over three times too high in rutile.", "warnings": ["Some of these results are doubtful; see the notes after them."], "pressure_at_this_lattice_GPa": 0.1, "static_permittivity": 4.34, "electronic_permittivity": 2.49, "notes_on_the_results": {"warnings": ["The static dielectric tensor may be off by 0.2% because a polar mode is soft. Rerun with .accuracy('high') and without any SCF tolerance, then compare the two tensors."]}}, "structure": {"about": "As relaxed above. The first 125 atoms are the film's.", "cell_in_the_plane_A": [[0.0, 6.188], [-8.932, -3.094]], "symbols": "H O Ca O H H O Ca O H H O Ca O H H O Ca O H H O Ca O H H O Ca O H H O Ca O H H O Ca O H H O Ca O H H O Ca O H H O Ca O H H O Ca O H H O Ca O H H O Ca O H H O Ca O H H O Ca O H H O Ca O H H O Ca O H H O Ca O H H O Ca O H H O Ca O H H O Ca O H H O Ca O H H O Ca O H H O Ca O H O Ir O O Ir O O Ir O O Ir O O Ir O O Ir O O Ir O O Ir O O Ir O O Ir O O Ir O O Ir O O Ir O O Ir O O Ir O O Ir O O Ir O O Ir O O Ir O O Ir O O Ir O O Ir O O Ir O O Ir O", "positions_A": "-6.55 0.51 42.65; -6.55 0.51 41.69; -8.33 -0.52 40.55; -8.33 1.54 39.41; -8.34 1.53 38.45; -6.55 0.52 37.90; -6.55 0.51 36.93; -8.33 -0.52 35.79; -8.33 1.54 34.65; -8.36 1.52 33.68; -6.56 0.54 33.14; -6.55 0.52 32.18; -8.33 -0.52 31.04; -8.33 1.54 29.89; -8.41 1.49 28.93; -6.58 0.59 28.40; -6.54 0.53 27.44; -8.33 -0.52 26.33; -8.32 1.54 25.11; -8.68 1.42 24.22; -6.83 1.00 23.74; -6.43 0.86 22.87; -8.27 -0.41 21.67; -8.45 1.30 20.04; -7.67 1.67 19.59; -2.97 0.51 42.65; -2.97 0.51 41.69; -4.76 -0.52 40.56; -4.76 1.54 39.41; -4.76 1.53 38.45; -2.96 0.52 37.90; -2.97 0.51 36.93; -4.76 -0.52 35.79; -4.76 1.54 34.65; -4.75 1.52 33.68; -2.94 0.53 33.14; -2.97 0.51 32.18; -4.76 -0.52 31.05; -4.76 1.54 29.89; -4.74 1.48 28.92; -2.87 0.59 28.37; -2.96 0.53 27.41; -4.75 -0.51 26.32; -4.74 1.56 25.13; -5.06 1.34 24.24; -2.43 0.88 23.33; -2.62 0.74 22.40; -4.57 -0.42 21.95; -4.15 1.09 20.03; -3.38 0.57 19.70; -4.76 3.60 42.65; -4.76 3.60 41.69; -6.54 2.57 40.55; -6.55 -1.55 39.41; -6.54 -1.55 38.45; -4.76 3.59 37.89; -4.76 3.60 36.93; -6.55 2.57 35.78; -6.55 -1.55 34.65; -6.54 -1.53 33.69; -4.77 3.57 33.13; -4.76 3.60 32.17; -6.55 2.57 31.02; -6.55 -1.55 29.90; -6.52 -1.51 28.94; -4.74 3.52 28.37; -4.74 3.60 27.41; -6.54 2.59 26.27; -6.54 -1.52 25.19; -6.57 -1.49 24.23; -4.44 3.08 23.61; -4.43 3.55 22.76; -6.39 2.78 21.61; -6.38 -1.31 21.28; -6.35 -0.89 20.36; -8.33 -2.59 42.65; -8.33 -2.59 41.69; -10.12 2.57 40.55; -10.12 -1.55 39.41; -1.17 1.54 38.45; -8.32 -2.59 37.89; -8.33 -2.59 36.93; -1.19 -0.52 35.79; -1.19 1.54 34.65; -1.15 1.54 33.68; -8.30 -2.61 33.14; -8.33 -2.59 32.17; -1.19 -0.52 31.03; -1.19 1.54 29.89; -1.10 1.56 28.93; -8.29 -2.66 28.39; -8.34 -2.60 27.43; -1.20 -0.51 26.26; -1.15 1.56 25.11; -9.77 -1.57 24.20; -8.28 -2.85 23.71; -8.32 -2.56 22.79; -9.83 -3.49 21.35; 0.34 1.09 19.98; 1.19 0.77 19.62; -10.12 0.51 42.65; -10.12 0.51 41.69; -2.97 2.57 40.55; -2.97 4.63 39.41; -2.98 4.64 38.45; -1.20 3.60 37.89; -1.19 3.60 36.93; -2.97 2.57 35.79; -2.97 4.63 34.65; -3.00 4.65 33.68; -1.23 3.60 33.14; -1.19 3.61 32.17; -2.97 2.57 31.02; -2.97 4.64 29.89; -3.04 4.69 28.93; -1.32 3.63 28.37; -1.20 3.62 27.41; -2.96 2.57 26.22; -2.96 4.65 25.12; -3.26 4.53 24.21; -10.55 0.70 23.32; -10.16 0.69 22.44; -2.96 2.72 21.15; -3.99 4.41 19.94; -3.23 4.87 19.51; -8.14 1.19 6.00; -7.61 -0.35 7.03; -6.68 1.19 7.89; -8.90 -0.35 8.45; -0.89 4.29 9.30; -6.23 -0.35 10.18; -8.46 1.19 10.72; -7.58 -0.35 11.59; -6.70 1.19 12.45; -8.94 -0.35 12.99; -0.88 4.29 13.85; -6.24 -0.36 14.71; -8.47 1.19 15.26; -7.58 -0.36 16.13; -6.67 1.21 16.94; -8.89 -0.36 17.57; -0.85 4.28 18.42; -6.31 -0.35 19.06; -3.67 1.19 6.00; -3.15 -0.35 7.03; -2.21 1.19 7.89; -4.44 -0.35 8.45; -5.35 1.19 9.30; -1.76 -0.35 10.18; -3.99 1.19 10.72; -3.12 -0.35 11.59; -2.24 1.19 12.45; -4.47 -0.35 12.99; -5.35 1.19 13.86; -1.76 -0.36 14.71; -3.99 1.19 15.26; -3.10 -0.35 16.13; -2.22 1.20 16.97; -4.44 -0.35 17.52; -5.35 1.19 18.37; -1.85 -0.34 19.27; -8.14 -1.90 6.00; -7.61 2.74 7.03; -6.68 -1.90 7.89; -8.90 2.74 8.45; -0.89 1.19 9.30; -6.23 2.74 10.18; -8.46 -1.90 10.72; -7.58 2.74 11.59; -6.70 -1.90 12.45; -8.93 2.74 12.99; -0.88 1.19 13.85; -6.23 2.74 14.72; -8.47 -1.90 15.27; -7.59 2.74 16.12; -6.68 -1.92 16.95; -8.93 2.74 17.54; -0.88 1.20 18.39; -6.22 2.74 19.30; -3.67 4.29 6.00; -3.15 2.74 7.03; -2.21 4.29 7.89; -4.44 2.74 8.45; -5.35 4.29 9.30; -1.76 2.74 10.18; -3.99 4.29 10.72; -3.12 2.74 11.59; -2.24 4.29 12.45; -4.47 2.74 12.99; -5.35 4.29 13.86; -1.77 2.74 14.71; -3.99 4.29 15.27; -3.11 2.74 16.14; -2.21 4.28 17.00; -4.41 2.74 17.58; -5.32 4.30 18.36; -1.67 2.73 19.35"}, "run_times": ["structure search with the learned potential PET-MAD and D3 (197 atoms): 563 s on 16 vCPUs (AMD EPYC).", "r²SCAN+rVV10 relaxation of the stack in our DFT code (197 atoms): 1,422 s on 32 vCPUs (AMD EPYC).", "r²SCAN+rVV10 gating of the stack with frozen ions in our DFT code (197 atoms): 496 s on 32 vCPUs (AMD EPYC).", "r²SCAN+rVV10 gating of the stack with relaxed ions in our DFT code (197 atoms): 1,700 s on 60 vCPUs (Intel Xeon).", "r²SCAN+rVV10 dielectric response of the bulk crystal in our DFT code (5 atoms): 19 s on 16 vCPUs (AMD EPYC)."]}